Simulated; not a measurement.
{"formula": "CsAuF3", "space_group": "C2/m", "property": "band gap", "method": {"name": "HSE06, without phonons or spin–orbit coupling, but for the values that name the coupling", "program": "dft", "known_error": "In our one test on a compound with trivalent Cu, Ag or Au, the mixed-valent AgO, HSE06's gap was a few tenths of an eV narrower than the measured one, though it often overstates other metals' gaps between d levels."}, "notes": ["HSE06's band edges were sought on its k-mesh, at points where the ground state's bands lie at or near their edges, and where its own levels pointed to a narrower gap. So a place that symmetry doesn't fix is usually taken from those bands, and is only rough.", "The change that spin–orbit coupling makes to the gap is from HSE06 made self-consistent with it.", "Coordinates of k are in the reciprocal axes of the conventional cell."], "structure": {"cell": {"a": 11.43, "b": 6.388, "c": 7.028, "beta": 125.58}, "sites": [["Cs", "4i", 0.253, 0, 0.7624], ["Au", "2a", 0, 0, 0], ["Au", "2d", 0, 0.5, 0.5], ["F", "4i", 0.2105, 0, 0.146], ["F", "8j", 0.0204, 0.2841, 0.3236]], "relaxed_in": "r²SCAN", "starting_structure": "a calculated one from the Open Quantum Materials Database"}, "values": {"band_gap_eV": 2.08, "gap_type": "indirect, but nearly direct", "valence_top_at": "near k = (0.4, 0, −0.4)", "conduction_bottom_at": "zone-boundary point k = (0.5, 0.5, 0)", "least_direct_gap_eV": 2.09, "least_direct_gap_at": "near k = (0, 0.47, 0)", "band_gap_with_spin_orbit_eV": 2.0, "gap_type_with_spin_orbit": "direct, or nearly so", "least_direct_gap_with_spin_orbit_eV": 2.0}, "ground_state": {"method": "r²SCAN", "program": "dft", "energy_above_hull_meV_per_atom": 39, "band_gap_eV": 1.3, "band_gap_with_spin_orbit_eV": 1.19, "magnetic_order": "none"}, "notes_on_the_results": {"notes": ["In hindsight, the test on AgO probably shows no error of HSE06's."]}, "run_times": {"this_property": ["HSE06 single point with band energies, 2 runs (10 atoms): 11 s (3×3×3 k-mesh, bands at 5 k-points) and 46 s (75 k-points, bands at 10 k-points) on 16 vCPUs (Intel Xeon).", "HSE06+SOC single point with band energies (10 atoms, 3×3×3 k-mesh, bands at 5 k-points): 1.9 min on 16 vCPUs (Intel Xeon).", "Together these used 45 vCPU-minutes."]}}